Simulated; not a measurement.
{"formula": "Mg6ZrO8", "space_group": "Fm-3m", "property": "Seebeck coefficient against doping and temperature", "of": {"carriers": "holes"}, "method": {"name": "Boltzmann equation at a constant relaxation time, on HSE06's bands with spin–orbit coupling, as our own script fitted them to its levels and r²SCAN's", "program": "The DFT code and BoltzTraP2 26.3.1", "known_error": "In our only tests with gaps over 1 eV in r²SCAN, on three oxides and TiCoSb, whose gaps reach 2.2 eV, it fell short of all 14 measured coefficients, typically by a third."}, "notes": ["BoltzTraP2 interpolated the bands from 67 k-points that symmetry leaves distinct, and misses further points near the edges by about 1 meV.", "Each mass is that of one parabolic band with as many holes and the same conductivity or Seebeck coefficient.", "While one sign of carrier conducts, the coefficient depends on how the relaxation time changes with energy, and not on its length. The second set of values has scattering in proportion to the density of states, which in doped crystals missed measurements by more, nearly always falling short, and sometimes had the wrong sign.", "Doping only moves the Fermi level in the static crystal's bands, which is crude at 10²¹ per cm³. Phonon drag and polarons are left out, and whether the crystal can be so doped or so heated isn't calculated.", "The remaining notes are on the crystal's structure and ground state.", "The gap in r²SCAN is typically 20 to 30% too narrow, by our tests."], "caution": "Some of these results are doubtful; see the notes after them.", "values": {"net_doping_per_cm3": [1e+18, 1e+19, 1e+20, 1e+21], "seebeck_coefficient_microvolt_per_K": {"300 K": [802, 603, 405, 206], "600 K": [853, 655, 456, 258], "900 K": [875, 676, 478, 278]}, "seebeck_coefficient_with_scattering_by_density_of_states_microvolt_per_K": {"300 K": [800, 602, 403, 205], "600 K": [857, 659, 460, 262], "900 K": [888, 689, 491, 292]}, "conductivity_over_relaxation_time_1e18_per_ohm_m_s": {"300 K": [0.0089, 0.089, 0.89, 8.6], "600 K": [0.0076, 0.076, 0.76, 7.5], "900 K": [0.0067, 0.067, 0.67, 6.6]}, "fermi_level_below_the_valence_band_top_eV": {"300 K": [-0.19, -0.13, -0.07, -0.01], "600 K": [-0.42, -0.3, -0.18, -0.06], "900 K": [-0.66, -0.48, -0.31, -0.12]}, "conductivity_mass_in_electron_masses": {"300 K": [3.2, 3.2, 3.2, 3.3], "600 K": [3.7, 3.7, 3.7, 3.8], "900 K": [4.2, 4.2, 4.2, 4.3]}, "seebeck_mass_in_electron_masses": {"300 K": [11, 11, 11, 10], "600 K": [8.1, 8.1, 8.1, 7.8], "900 K": [6.4, 6.4, 6.4, 6.1]}, "highest_power_factor_over_relaxation_time_1e10_W_per_m_K2_s": {"300 K": 36, "600 K": 49, "900 K": 51}, "doping_at_that_power_factor_per_cm3": {"300 K": 1e+21, "600 K": 1e+21, "900 K": 1e+21}, "seebeck_coefficient_at_that_power_factor_microvolt_per_K": {"300 K": 206, "600 K": 258, "900 K": 278}, "gap_of_these_bands_eV": 6.2}, "structure": {"cell": {"a": 8.577}, "sites": [["Mg", "24d", 0, 0.25, 0.25], ["Zr", "4a", 0, 0, 0], ["O", "8c", 0.25, 0.25, 0.25], ["O", "24e", 0.2404, 0, 0]], "relaxed_in": "r²SCAN", "starting_structure": "a guess, made by putting other elements into a structure that a learned potential had relaxed, and scaling its cell"}, "ground_state": {"method": "r²SCAN", "program": "dft", "energy_above_hull_meV_per_atom": 139, "magnetic_order": "none"}, "notes_on_the_results": {"notes": ["The bands are r²SCAN's, corrected by a fit to HSE06's own levels at 58 k-points. Near the edges the fit misses a point that is left out of it by about 22 meV, on average.", "The bands have a gap of 6.20 eV, against a gap of 5.30 eV in r²SCAN with spin–orbit coupling.", "Within 0.3 eV of their top, the valence bands have maxima at L (one valley), at Γ (one valley, 0.04 eV lower) and at Γ (one valley, 0.12 eV lower). Valleys with a barrier of under 15 meV between them count as one.", "The highest power factor is sought among the dopings of 10¹⁷ to 10²¹ per cm³ that give the coefficient the carriers' own sign, and leave the Fermi level within 0.5 eV of the gap. At 300, 600 and 900 K it is still rising at one of those limits."]}, "run_times": {"this_property": ["r²SCAN+SOC single point with band energies, 3 runs (15 atoms, 4×4×4 k-mesh): from 8 s (bands at 16 k-points) to 18 s (bands at 73 k-points) on 16 vCPUs (AMD EPYC), summing to 34 s.", "r²SCAN+SOC single point with band energies, 2 runs (15 atoms, 4×4×4 k-mesh, bands at 4 k-points): 11 to 15 s each on 4 vCPUs (AMD EPYC).", "Gaussian-process model of a hybrid's correction to the bands, 5 runs: 1 to 2 s each on 4 vCPUs (AMD EPYC), summing to 9 s.", "HSE06+SOC single point with band energies, 4 runs (15 atoms, 3×3×3 k-mesh, light settings): from 49 s (bands at 12 k-points) to 69 s (bands at 18 k-points) on 16 vCPUs (AMD EPYC), summing to 3.8 min.", "BoltzTraP2, band interpolation and Boltzmann transport (15 atoms, 16 bands, 67 irreducible k-points): 6 s on 4 vCPUs (AMD EPYC).", "BoltzTraP2, band interpolation and search for valleys (15 atoms, 16 bands, 67 irreducible k-points): 3 s on 4 vCPUs (AMD EPYC).", "Together these used 73 vCPU-minutes."]}}